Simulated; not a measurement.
{"formula": "Sc4Ru2CuIn", "space_group": "R-3m", "property": "electric field gradients and quadrupole couplings", "method": {"name": "r²SCAN", "program": "dft", "known_error": "In our tests on 74 crystals, 83 quadrupole couplings of various elements lay typically 10% from the measured ones, and within 25% four times in five, though small ones can be far off."}, "notes": ["The gradients are for atoms at rest. Vzz is the tensor's principal value of largest size. A coupling is the size of eQVzz/h, for the isotope's tabulated quadrupole moment Q (Stone, IAEA, INDC(NDS)-0833, 2021). A site's number counts its element's sites in the structure's order.", "Spin–orbit coupling is left out, which can move the gradients at and beside In. In our tests it moved some heavy elements' by next to nothing, and Bi's in Bi₂Se₃ by over half."], "caution": "Some of these results are doubtful; see the notes after them.", "structure": {"cell": {"a": 4.649, "c": 22.816}, "sites": [["Sc", "6c", 0, 0, 0.1187], ["Sc", "6c", 0, 0, 0.37], ["Ru", "6c", 0, 0, 0.249], ["Cu", "3a", 0, 0, 0], ["In", "3b", 0, 0, 0.5]], "relaxed_in": "r²SCAN", "starting_structure": "a calculated one from the Alexandria database"}, "values": {"sites": {"Sc1": {"Vzz_1e21_V_per_m2": 0.19, "asymmetry": 0.0, "isotope": "45Sc", "quadrupole_coupling_size_MHz": 0.994, "highest_NQR_line_MHz": 0.213}, "Sc2": {"Vzz_1e21_V_per_m2": -0.08, "asymmetry": 0.0, "isotope": "45Sc", "quadrupole_coupling_size_MHz": 0.423, "highest_NQR_line_MHz": 0.091}, "Ru": {"Vzz_1e21_V_per_m2": null}, "Cu": {"Vzz_1e21_V_per_m2": 0.88, "asymmetry": 0.0, "Vzz_axis": "along c (towards a neighbouring Sc)", "isotope": "63Cu", "quadrupole_coupling_size_MHz": 4.69, "highest_NQR_line_MHz": 2.35}, "In": {"Vzz_1e21_V_per_m2": -1.19, "asymmetry": 0.0, "isotope": "115In", "quadrupole_coupling_size_MHz": 22.2, "highest_NQR_line_MHz": 3.69}}}, "ground_state": {"method": "r²SCAN", "program": "dft", "energy_above_hull_meV_per_atom": 85, "magnetic_order": "none"}, "notes_on_the_results": {"notes": ["In 10²¹ V/m², Vzz comes out as −0.08 (asymmetry 0.00) at Ru. That isn't given as a value, since it changes much with the k-points.", "By Löwdin's projections, Cu's d orbitals hold 9.69 electrons, and dxy + dx²−y² − (dxz + dyz)/2 − dz² is +0.01, with z along the axis of Vzz. These counts move charge from anions to cations, so they compare only between sites with like neighbours, and to about 0.03 electron. A positive imbalance makes Vzz more positive, but uneven p orbitals, which aren't counted, often outweigh it.", "At Sc1, Sc2 and In, a coarser mesh of k-points may change the gradient by up to a quarter, or by 0.04 × 10²¹ V/m² where it is small."]}, "run_times": {"this_property": ["r²SCAN single point with electric field gradients (8 atoms, 2,916 k-points): 31 s on 16 vCPUs (Intel Xeon).", "r²SCAN single point with electric field gradients (8 atoms, 1,372 k-points): 57 s on 4 vCPUs (Intel Xeon).", "r²SCAN single point (8 atoms, 784 k-points): 38 s on 4 vCPUs (Intel Xeon).", "Together these used 15 vCPU-minutes."]}}